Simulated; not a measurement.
{"material": "Bi(0001) on Al₂O₃(0001) (corundum structure)", "family": "metal films on oxides and halides", "design": {"metal": "Bi(0001)", "substrate": "Al2O3(0001)"}, "interface": "Bi(0001) on Al₂O₃(0001) (corundum structure)", "metal_structure": "α-arsenic", "model": "A clean film on a clean face, at 0 K. It is strained to a common cell with at least six of its atoms to a layer, and never to a smaller one or a multiple of that, even where the two lattices match, so it usually meets the face at many different sites. The work of adhesion is the work to part them, or twice the metal's surface energy if that is less. The contact angle follows from it by the Young–Dupré equation.", "method": "r²SCAN+rVV10 with PAW at 450 eV, in the DFT code. The learned potential PET-MAD searched for the face's reconstruction and the film's placing, and DFT relaxed the lowest that it found, with the ceramic's lower half held and the film's outer layers rigid. There is no dipole correction. The metal's surface energy is for the film's own strain, by r²SCAN+rVV10, with its own PAW datasets and a smooth cutoff centred on 330 eV. The crystal was strained in the plane as the film is, and its planes' spacing was relaxed. A slab of eight such planes, with one cell in the plane and so no room to reconstruct, was relaxed, and counted from that crystal. With no strain that method gives 0.31 J/m², against 0.31 at 450 eV in the DFT code. Each material's crystal, the ceramic's surface energy and an insulator's band edges were calculated once beforehand, and aren't among this design's timed runs. The crystals and edges are from the DFT code, and a surface energy whose method isn't given above is from the DFT code.", "check_against_measurements": {"summary": "The work of adhesion was compared with published wetting, mostly read at second hand (Harding 1970, Ogino 1973, Li 1992, Gladkikh 2015, and others). Nearly all is of liquid drops, whose works were divided by 0.78, the median ratio of the liquids' measured tensions to the calculated surface energies. On 46 pairs, changes were 0.73 J/m² off, against 0.84 for predicting none, but changes of substrate alone were no better than predicting none, and Fe, Co and Ni on silica came out about 1 J/m² too low. So the least change is supported only for a change of metal. A single contact angle, fitted to all pairs, does better, at 0.60. Pairs that reacted in the laboratory were left out, though some are allowed here, such as Ti on MgO. The angle was not scored, and the height and the barrier are unchecked. Three pairs that were found later, on Y₂O₃ and BaTiO₃, were missed by 0.4 to 0.6 J/m², and leave those figures nearly as they are. Only 16 of the listed crystals were compared, so the rest are unchecked, as are films of Sb, Bi and compounds.", "properties": {"work of adhesion": {"bar": "missed, with an error in a change of 0.73 J/m² where at most 0.45 was allowed, and 73% of signs right where 80% were needed", "least_change_taken_as_resolved": "0.8 J/m²"}}, "failed": {"a work of adhesion's change between two substrates": "an error in a change of 0.68 J/m², against a bar of 0.45 and 0.60 for predicting no change"}}, "warnings": ["There is no spin–orbit coupling, which weakens the bonds of metallic bismuth, and lowers the conduction edge of a compound of lead or bismuth."], "caution": "Some of these results are doubtful; see the notes after them.", "work_of_adhesion_J_per_m2": 0.44, "work_to_part_J_per_m2": 0.44, "work_to_part_before_sides_relax_J_per_m2": 0.56, "work_to_part_by_PET_MAD_J_per_m2": 0.22, "given_back_as_sides_relax_J_per_m2": {"film": 0.02, "ceramic": 0.1}, "contact_angle_degrees": 78, "metal_surface_energy_J_per_m2": 0.37, "ceramic_surface_energy_mean_of_both_faces_J_per_m2": 2.13, "first_layer_above_highest_ceramic_atom_angstrom": 2.57, "first_layer_to_nearest_ceramic_atom": {"Bi–Al": {"least_angstrom": 2.9, "mean_angstrom": 3.27, "film_atoms": 7, "film_atoms_near_the_least": 3, "near_means_within_angstrom": 0.35}, "Bi–O": {"least_angstrom": 3.05, "mean_angstrom": 3.19, "film_atoms": 7, "film_atoms_near_the_least": 7, "near_means_within_angstrom": 0.35}}, "in_the_top_angstrom_of_a_cell_of_the_bare_face": "1 Al and 3 O", "area_angstrom2": 136.9, "film_principal_strains": [0.0512, 0.0512], "angle_as_laid_between_film_shortest_in_plane_bond_and_face_shortest_repeat_degrees": 21.8, "k_mesh": [3, 3, 1], "electron_barrier_with_HSE06_edges_eV": 5.16, "ceramic_HSE06_gap_on_its_mesh_eV": 8.16, "barrier_range_over_the_middle_atoms_eV": 0.52, "barrier_definition": "The bulk's HSE06 conduction edge, lined up on the electrostatic potential at the slab's middle atoms, less the slab's r²SCAN+rVV10 Fermi level. The range is the span of those atoms' line-ups. That span is between single sites of a thin, relaxed slab, and isn't the mean's error. In 173 test designs the innermost atoms alone moved the mean by at most about 0.25 eV.", "bulk_HSE06_and_r2SCAN_edges_seconds_on_16_CPUs": 27, "crystals": ["Bi is indexed in R-3m, with a = 4.521 Å, c = 12.034 Å, as DFT relaxed it. It started from the Crystallography Open Database's entry 9009658, which PET-MAD relaxed first."], "structure_relaxed_by_PET_MAD": {"cell_angstrom": [[-11.88, 4.115, 0.0], [2.376, -12.346, 0.0], [0.0, 0.0, 30.281]], "elements": ["Al", "Al", "Al", "Al", "Al", "Al", "Al", "O", "O", "O", "O", "O", "O", "O", "O", "O", "O", "O", "O", "O", "O", "O", "O", "O", "O", "O", "O", "O", "Al", "Al", "Al", "Al", "Al", "Al", "Al", "Al", "Al", "Al", "Al", "Al", "Al", "Al", "O", "O", "O", "O", "O", "O", "O", "O", "O", "O", "O", "O", "O", "O", "O", "O", "O", "O", "O", "O", "O", "Al", "Al", "Al", "Al", "Al", "Al", "Al", "Al", "Al", "Al", "Al", "Al", "Al", "Al", "O", "O", "O", "O", "O", "O", "O", "O", "O", "O", "O", "O", "O", "O", "O", "O", "O", "O", "O", "O", "O", "Al", "Al", "Al", "Al", "Al", "Al", "Al", "Al", "Al", "Al", "Al", "Al", "Al", "Al", "O", "O", "O", "O", "O", "O", "O", "O", "O", "O", "O", "O", "O", "O", "O", "O", "O", "O", "O", "O", "O", "Al", "Al", "Al", "Al", "Al", "Al", "Al", "Bi", "Bi", "Bi", "Bi", "Bi", "Bi", "Bi", "Bi", "Bi", "Bi", "Bi", "Bi", "Bi", "Bi", "Bi", "Bi", "Bi", "Bi", "Bi", "Bi", "Bi", "Bi", "Bi", "Bi", "Bi", "Bi", "Bi", "Bi", "Bi", "Bi", "Bi", "Bi", "Bi", "Bi", "Bi", "Bi", "Bi", "Bi", "Bi", "Bi", "Bi", "Bi"], "positions_angstrom": [[-4.754, -5.49, 5.5], [-7.13, -1.374, 5.5], [-9.506, 2.741, 5.5], [-0.002, -5.49, 5.5], [-2.378, -1.374, 5.5], [-2.378, -9.605, 5.5], [-9.506, -5.49, 5.5], [-0.876, -6.924, 5.658], [-3.252, -2.809, 5.658], [-5.628, 1.307, 5.658], [-8.004, -2.809, 5.658], [-10.38, 1.307, 5.658], [1.5, -11.04, 5.658], [-5.628, -6.924, 5.658], [-3.074, -5.529, 5.659], [-5.45, -1.413, 5.659], [-7.826, 2.702, 5.659], [-10.203, -1.413, 5.659], [-0.698, -1.413, 5.659], [-0.698, -9.644, 5.659], [-7.826, -5.529, 5.659], [-3.183, -8.13, 5.658], [-5.559, -4.015, 5.658], [-7.935, 0.101, 5.658], [-10.311, -4.015, 5.658], [-0.807, -4.015, 5.658], [-3.183, 0.101, 5.658], [-7.935, -8.13, 5.658], [-4.754, -8.233, 6.536], [-7.13, -4.117, 6.536], [-9.506, -0.002, 6.536], [-0.002, -8.233, 6.536], [-2.378, -4.117, 6.536], [-4.754, -0.002, 6.536], [-0.002, -0.002, 6.536], [-2.378, -6.861, 6.803], [-4.754, -2.745, 6.803], [-7.13, 1.37, 6.803], [-9.506, -2.745, 6.803], [-0.002, -2.745, 6.803], [-0.002, -10.976, 6.803], [-7.13, -6.861, 6.803], [-1.479, -8.235, 7.804], [-3.855, -4.12, 7.804], [-6.231, -0.004, 7.804], [-8.607, -4.12, 7.804], [-10.983, -0.004, 7.804], [-1.479, -0.004, 7.804], [-6.231, -8.235, 7.804], [-6.387, -5.394, 7.804], [-8.763, -1.279, 7.804], [-11.139, 2.836, 7.804], [-1.635, -5.394, 7.804], [-4.011, -1.279, 7.804], [-4.011, -9.51, 7.804], [0.742, -9.51, 7.804], [-4.017, -6.95, 7.804], [-6.394, -2.835, 7.804], [-8.77, 1.281, 7.804], [0.735, -6.95, 7.804], [-1.641, -2.835, 7.804], [-4.017, 1.281, 7.804], [-8.77, -6.95, 7.804], [-4.752, -5.487, 8.661], [-7.128, -1.372, 8.661], [-9.504, 2.744, 8.661], [-0.0, -5.487, 8.661], [-2.376, -1.372, 8.661], [-2.376, -9.603, 8.661], [-9.504, -5.487, 8.661], [-4.758, -8.226, 9.152], [-7.13, -4.124, 9.151], [-9.501, -0.001, 9.135], [-0.003, -8.233, 9.134], [-2.379, -4.113, 9.137], [-4.752, -0.001, 9.129], [0.007, 0.002, 9.151], [-3.271, -5.482, 9.984], [-5.641, -1.364, 10.008], [-8.029, 2.737, 9.983], [-10.403, -1.372, 9.994], [-0.911, -1.374, 9.979], [-0.899, -9.603, 9.998], [-8.036, -5.499, 9.981], [-5.485, -4.207, 9.982], [-7.865, -0.093, 9.996], [-7.853, -8.324, 9.981], [-0.737, -4.208, 9.993], [-3.127, -0.087, 10.01], [-3.106, -8.333, 9.979], [-10.253, -4.207, 9.988], [-5.498, -6.755, 9.981], [-7.864, -2.639, 9.978], [-10.24, 1.456, 9.987], [-0.74, -6.768, 9.998], [-3.116, -2.648, 9.994], [-5.488, 1.451, 10.009], [1.633, -10.878, 9.984], [-2.392, -6.854, 10.986], [-4.761, -2.762, 10.993], [-7.139, 1.388, 10.994], [-9.499, -2.754, 10.984], [0.007, -2.734, 10.984], [0.02, -10.974, 10.994], [-7.128, -6.859, 11.011], [-4.774, -5.494, 11.255], [-7.133, -1.394, 11.265], [-9.498, 2.764, 11.256], [-0.003, -5.484, 11.258], [-2.355, -1.368, 11.265], [-2.392, -9.586, 11.266], [-9.488, -5.503, 11.257], [-3.884, -6.803, 12.1], [-6.264, -2.702, 12.152], [-8.635, 1.439, 12.14], [0.869, -6.792, 12.153], [-1.495, -2.683, 12.146], [-1.5, -10.901, 12.153], [-8.639, -6.813, 12.15], [-1.684, -8.183, 12.15], [-4.057, -4.083, 12.135], [-6.44, 0.036, 12.151], [-8.8, -4.075, 12.099], [0.699, -4.079, 12.154], [-1.656, 0.042, 12.154], [-6.413, -8.19, 12.149], [-1.571, -5.58, 12.157], [-3.939, -1.482, 12.151], [-3.961, -9.686, 12.152], [-8.703, -1.479, 12.147], [-11.079, 2.647, 12.098], [0.811, -9.702, 12.141], [-6.335, -5.574, 12.146], [-4.748, -8.211, 12.548], [-7.148, -4.122, 12.544], [-9.499, -0.0, 12.359], [-0.003, -8.231, 12.348], [-2.381, -4.106, 12.384], [-4.751, -0.0, 12.259], [0.016, -0.014, 12.541], [-11.836, -1.41, 15.259], [-12.458, -6.069, 15.163], [-8.034, -4.288, 15.388], [-13.184, -10.91, 15.176], [-8.881, -9.01, 15.378], [-16.251, -3.265, 15.388], [-5.145, -11.951, 15.183], [-13.469, -3.609, 16.754], [-14.221, -8.269, 16.561], [-9.836, -6.448, 16.779], [-17.216, -0.628, 16.785], [-10.549, -11.245, 16.764], [-6.116, -9.485, 16.791], [-9.126, -1.722, 16.772], [-14.573, -1.029, 19.157], [-15.252, -5.732, 19.157], [-10.84, -3.968, 19.157], [-6.427, -2.205, 19.157], [-11.518, -8.672, 19.157], [-7.106, -6.908, 19.157], [-7.785, -11.611, 19.157], [-11.858, -1.421, 20.77], [-12.537, -6.124, 20.77], [-8.124, -4.36, 20.77], [-13.216, -10.828, 20.77], [-8.803, -9.064, 20.77], [-16.27, -3.184, 20.77], [-5.069, -12.003, 20.77], [-13.555, -3.576, 23.168], [-14.234, -8.28, 23.168], [-9.821, -6.516, 23.168], [-17.289, -0.637, 23.168], [-10.5, -11.22, 23.168], [-6.087, -9.456, 23.168], [-9.142, -1.813, 23.168], [-14.573, -1.029, 24.781], [-15.252, -5.732, 24.781], [-10.84, -3.968, 24.781], [-6.427, -2.205, 24.781], [-11.518, -8.672, 24.781], [-7.106, -6.908, 24.781], [-7.785, -11.611, 24.781]]}, "structure_relaxed_by_DFT": {"cell_angstrom": [[-11.88, 4.115, 0.0], [2.376, -12.346, 0.0], [0.0, 0.0, 30.281]], "elements": ["Al", "Al", "Al", "Al", "Al", "Al", "Al", "O", "O", "O", "O", "O", "O", "O", "O", "O", "O", "O", "O", "O", "O", "O", "O", "O", "O", "O", "O", "O", "Al", "Al", "Al", "Al", "Al", "Al", "Al", "Al", "Al", "Al", "Al", "Al", "Al", "Al", "O", "O", "O", "O", "O", "O", "O", "O", "O", "O", "O", "O", "O", "O", "O", "O", "O", "O", "O", "O", "O", "Al", "Al", "Al", "Al", "Al", "Al", "Al", "Al", "Al", "Al", "Al", "Al", "Al", "Al", "O", "O", "O", "O", "O", "O", "O", "O", "O", "O", "O", "O", "O", "O", "O", "O", "O", "O", "O", "O", "O", "Al", "Al", "Al", "Al", "Al", "Al", "Al", "Al", "Al", "Al", "Al", "Al", "Al", "Al", "O", "O", "O", "O", "O", "O", "O", "O", "O", "O", "O", "O", "O", "O", "O", "O", "O", "O", "O", "O", "O", "Al", "Al", "Al", "Al", "Al", "Al", "Al", "Bi", "Bi", "Bi", "Bi", "Bi", "Bi", "Bi", "Bi", "Bi", "Bi", "Bi", "Bi", "Bi", "Bi", "Bi", "Bi", "Bi", "Bi", "Bi", "Bi", "Bi", "Bi", "Bi", "Bi", "Bi", "Bi", "Bi", "Bi", "Bi", "Bi", "Bi", "Bi", "Bi", "Bi", "Bi", "Bi", "Bi", "Bi", "Bi", "Bi", "Bi", "Bi"], "positions_angstrom": [[-4.754, -5.49, 5.5], [-7.13, -1.374, 5.5], [-9.506, 2.741, 5.5], [-0.002, -5.49, 5.5], [-2.378, -1.374, 5.5], [-2.378, -9.605, 5.5], [-9.506, -5.49, 5.5], [-0.876, -6.924, 5.658], [-3.252, -2.809, 5.658], [-5.628, 1.307, 5.658], [-8.004, -2.809, 5.658], [-10.38, 1.307, 5.658], [1.5, -11.04, 5.658], [-5.628, -6.924, 5.658], [-3.074, -5.529, 5.659], [-5.45, -1.413, 5.659], [-7.826, 2.702, 5.659], [-10.203, -1.413, 5.659], [-0.698, -1.413, 5.659], [-0.698, -9.644, 5.659], [-7.826, -5.529, 5.659], [-3.183, -8.13, 5.658], [-5.559, -4.015, 5.658], [-7.935, 0.101, 5.658], [-10.311, -4.015, 5.658], [-0.807, -4.015, 5.658], [-3.183, 0.101, 5.658], [-7.935, -8.13, 5.658], [-4.754, -8.233, 6.536], [-7.13, -4.117, 6.536], [-9.506, -0.002, 6.536], [-0.002, -8.233, 6.536], [-2.378, -4.117, 6.536], [-4.754, -0.002, 6.536], [-0.002, -0.002, 6.536], [-2.378, -6.861, 6.803], [-4.754, -2.745, 6.803], [-7.13, 1.37, 6.803], [-9.506, -2.745, 6.803], [-0.002, -2.745, 6.803], [-0.002, -10.976, 6.803], [-7.13, -6.861, 6.803], [-1.479, -8.235, 7.804], [-3.855, -4.12, 7.804], [-6.231, -0.004, 7.804], [-8.607, -4.12, 7.804], [-10.983, -0.004, 7.804], [-1.479, -0.004, 7.804], [-6.231, -8.235, 7.804], [-6.387, -5.394, 7.804], [-8.763, -1.279, 7.804], [-11.139, 2.836, 7.804], [-1.635, -5.394, 7.804], [-4.011, -1.279, 7.804], [-4.011, -9.51, 7.804], [0.742, -9.51, 7.804], [-4.017, -6.95, 7.804], [-6.394, -2.835, 7.804], [-8.77, 1.281, 7.804], [0.735, -6.95, 7.804], [-1.641, -2.835, 7.804], [-4.017, 1.281, 7.804], [-8.77, -6.95, 7.804], [-4.752, -5.487, 8.661], [-7.128, -1.372, 8.661], [-9.504, 2.744, 8.661], [0.0, -5.487, 8.661], [-2.376, -1.372, 8.661], [-2.376, -9.603, 8.661], [-9.504, -5.487, 8.661], [-4.76, -8.226, 9.138], [-7.128, -4.126, 9.138], [-9.5, 0.001, 9.109], [-0.002, -8.236, 9.108], [-2.38, -4.112, 9.111], [-4.752, -0.001, 9.102], [0.008, 0.004, 9.138], [-3.264, -5.476, 9.992], [-5.634, -1.353, 10.023], [-8.031, 2.735, 9.978], [-10.4, -1.364, 9.998], [-0.918, -1.372, 9.973], [-0.893, -9.597, 10.004], [-8.039, -5.499, 9.974], [-5.483, -4.208, 9.978], [-7.874, -0.091, 10.002], [-7.852, -8.328, 9.975], [-0.747, -4.211, 9.997], [-3.141, -0.088, 10.023], [-3.106, -8.34, 9.972], [-10.263, -4.205, 9.995], [-5.496, -6.752, 9.974], [-7.858, -2.636, 9.972], [-10.237, 1.446, 9.993], [-0.733, -6.776, 10.0], [-3.113, -2.657, 10.001], [-5.482, 1.439, 10.022], [1.632, -10.876, 9.98], [-2.398, -6.866, 10.977], [-4.764, -2.772, 10.992], [-7.145, 1.396, 10.992], [-9.488, -2.758, 10.977], [0.003, -2.725, 10.975], [0.029, -10.975, 10.992], [-7.128, -6.86, 11.003], [-4.782, -5.499, 11.252], [-7.136, -1.398, 11.267], [-9.498, 2.774, 11.252], [-0.001, -5.486, 11.248], [-2.352, -1.369, 11.268], [-2.395, -9.584, 11.268], [-9.48, -5.509, 11.254], [-3.886, -6.809, 12.084], [-6.268, -2.71, 12.147], [-8.637, 1.446, 12.144], [0.88, -6.785, 12.148], [-1.495, -2.684, 12.143], [-1.496, -10.899, 12.152], [-8.637, -6.822, 12.139], [-1.684, -8.186, 12.145], [-4.062, -4.091, 12.141], [-6.447, 0.036, 12.15], [-8.794, -4.077, 12.085], [0.684, -4.077, 12.149], [-1.649, 0.04, 12.149], [-6.407, -8.186, 12.137], [-1.565, -5.599, 12.149], [-3.937, -1.489, 12.153], [-3.965, -9.681, 12.146], [-8.702, -1.481, 12.144], [-11.082, 2.651, 12.083], [0.819, -9.707, 12.146], [-6.341, -5.572, 12.135], [-4.749, -8.208, 12.564], [-7.151, -4.127, 12.563], [-9.509, 0.001, 12.241], [0.003, -8.227, 12.229], [-2.376, -4.121, 12.263], [-4.752, -0.003, 12.121], [0.02, -0.017, 12.56], [-11.856, -1.407, 15.024], [-12.474, -6.172, 14.996], [-8.065, -4.309, 15.312], [-13.28, -10.84, 15.021], [-8.867, -9.026, 15.302], [-16.261, -3.245, 15.313], [-5.06, -11.923, 15.008], [-13.442, -3.638, 16.621], [-14.235, -8.264, 16.575], [-9.873, -6.476, 16.74], [-17.231, -0.599, 16.744], [-10.603, -11.265, 16.635], [-6.09, -9.509, 16.74], [-9.139, -1.682, 16.631], [-14.567, -1.019, 18.966], [-15.246, -5.723, 18.966], [-10.834, -3.959, 18.966], [-6.421, -2.195, 18.966], [-11.512, -8.662, 18.966], [-7.1, -6.898, 18.966], [-7.779, -11.602, 18.966], [-11.852, -1.411, 20.578], [-12.531, -6.115, 20.578], [-8.118, -4.351, 20.578], [-13.21, -10.818, 20.578], [-8.797, -9.054, 20.578], [-16.265, -3.175, 20.578], [-5.063, -11.994, 20.578], [-13.549, -3.567, 22.977], [-14.228, -8.27, 22.977], [-9.815, -6.507, 22.977], [-17.283, -0.627, 22.977], [-10.494, -11.21, 22.977], [-6.081, -9.446, 22.977], [-9.136, -1.803, 22.977], [-14.567, -1.019, 24.59], [-15.246, -5.723, 24.59], [-10.834, -3.959, 24.59], [-6.421, -2.195, 24.59], [-11.512, -8.662, 24.59], [-7.1, -6.898, 24.59], [-7.779, -11.602, 24.59]]}, "notes_on_the_results": {"warnings": ["The ceramic's top, from which the height is taken, is at its highest Al, and 0.28 Å above the bare face's. Of the atoms in its outer 1 Å, 3 of 7 Al have risen by 0.28 Å and 1 of 7 Al has sunk by 0.16 Å. The rest have kept their heights within 0.1 Å.", "To fit the cell, the film's area is enlarged by over 5%. The metal's surface energy is that strained film's. The comparison with measurements used unstrained ones, so it doesn't test this one.", "The work to part, the contact angle and any cap on the work of adhesion are the strained film's too. A thick film or a drop would shed the strain, and its values would need a less strained cell."]}, "run_times": ["search of a film's placings with PET-MAD (182 atoms): 107 s on 16 vCPUs (AMD EPYC).", "r²SCAN+rVV10 relaxation of a slab, 5 runs (42 to 182 atoms): 40 to 558 s each on 16 vCPUs (AMD EPYC, Intel Xeon).", "r²SCAN+rVV10 levels of a slab (182 atoms): 228 s on 16 vCPUs (AMD EPYC).", "r²SCAN+rVV10 relaxation of a metal's crystal and slab, 2 runs (2 atoms): 14 to 32 s each on 16 vCPUs (AMD EPYC, Intel Xeon)."]}